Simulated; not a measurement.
{"formula": "MgCrV(PO4)2(OH)2", "space_group": "P-1", "property": "refractive index and optical absorption", "method": {"name": "r²SCAN+U by independent particles, moved to HSE06's gap, without excitons, local fields, phonons or spin–orbit coupling", "program": "dft", "known_error": "We have no test on magnets, and in our tests on 54 other crystals with direct gaps over 1.2 eV, it missed the refractive index measured below the gap by 3% on average."}, "notes": ["The onsets share the error of HSE06's gap. In our tests on 44 magnetic insulators of 3d metals, HSE06 missed the measured gap, mostly an edge of absorption, by 0.7 eV on average, and was usually too wide.", "The remaining notes are on the crystal's structure and ground state.", "In our tests on oxides, the gap in r²SCAN with a U missed measured ones by 0.5 eV on average, and was about as often too wide as too narrow.", "r²SCAN+U can choose the wrong magnetic order, or give one to a crystal that really has none."], "caution": "Some of these results are doubtful; see the notes after them.", "values": {"refractive_index_at_long_wavelengths": 1.73, "electronic_permittivity": 3.0, "refractive_index_at_589_nm": 1.76, "refractive_index_at_589_nm_by_polarisation": {"at 50° from a": 1.72, "at 41° from a": 1.75, "at 13° from b": 1.8}, "birefringence_at_long_wavelengths": 0.078, "birefringence_at_589_nm": 0.083, "abbe_number": 41, "onset_of_direct_absorption_at_1_per_μm_eV": 4.4, "onset_above_band_gap_eV": 1.15, "onset_of_direct_absorption_at_10_per_μm_eV": 4.59, "direct_absorption_at_589_nm_per_μm": 0, "efficiency_of_an_ideal_solar_cell_0.5_μm_thick_by_direct_absorption_percent": 0.4}, "structure": {"cell": {"a": 5.135, "b": 5.362, "c": 7.251, "alpha": 110.6, "beta": 107.93, "gamma": 92.81}, "sites": [["Mg", "1a", 0, 0, 0], ["Cr", "1c", 0, 0.5, 0], ["V", "1f", 0.5, 0, 0.5], ["H", "2i", 0.0164, 0.1406, 0.6918], ["P", "2i", 0.3864, 0.5989, 0.7469], ["O", "2i", 0.1239, 0.8578, 0.2422], ["O", "2i", 0.1977, 0.6897, 0.8803], ["O", "2i", 0.3067, 0.3194, 0.1022], ["O", "2i", 0.3129, 0.2904, 0.6359], ["O", "2i", 0.3437, 0.7502, 0.6013]], "relaxed_in": "r²SCAN+U (U = 1 eV on Cr and 1 eV on V)", "starting_structure": "a calculated one from the Materials Project"}, "ground_state": {"method": "r²SCAN+U", "program": "dft", "energy_above_hull_meV_per_atom": 0, "magnetic_order": "antiferromagnetic"}, "notes_on_the_results": {"notes": ["Every transition is moved up by 1.68 eV, which makes the least direct gap 3.29 eV, as in HSE06. The band gap in HSE06 is 3.26 eV, and without phonons nothing is absorbed between the two.", "The transition across r²SCAN+U's least direct gap is forbidden or nearly so: its Kane energy 2|p|²/m is under 0.01 eV. No transition at that point up to 3.0 eV higher has a mean Kane energy of 1 eV.", "Direct absorption that is under 1 per μm, but can still matter in a thick piece, begins at the least direct gap of 3.29 eV.", "Some polarisation reaches 1 per μm at 4.39 eV, and each has done so by 5.20 eV. But they don't all reach it at once until 5.63 eV.", "Up to 10 eV, the mean ε₂, smoothed by 0.1 eV, has 5 peaks, of which the lowest in energy and the most prominent are 0.71 at 4.6 eV, 0.76 at 5.7 eV, 1.4 at 6.6 eV and 2.3 at 8.8 eV.", "The shift exceeds the gap that it corrects, so the strength of the absorption near the edge is uncertain. Where that absorption is strong, the index is uncertain too, even at long wavelengths. In a magnet one shift for all transitions is crude, and those within an ion's own shell, which colour many such crystals, are missing."]}, "run_times": {"this_property": ["HSE06 single point with band energies (34 atoms, 24 k-points, bands at 4 k-points, spin-polarised): 3.3 min on 16 vCPUs (Intel Xeon).", "r²SCAN+U single point with independent-particle optics (34 atoms, 120 k-points, 213 bands, k·p interpolation between the k-points, spin-polarised): 2.5 min on 16 vCPUs (Intel Xeon).", "r²SCAN+U single point with independent-particle optics (34 atoms, 120 k-points, 1 k-point for the optics, 65 empty bands, spin-polarised): 5.3 min on 16 vCPUs (Intel Xeon).", "Together these used 3.0 vCPU-hours."]}}